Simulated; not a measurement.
{"formula": "ErCuP2", "space_group": "Pnma", "property": "plasma frequency and Fermi velocity", "method": {"name": "r²SCAN", "program": "Our DFT code and BoltzTraP2 26.3.1", "known_error": "In our tests on 28 metals, its plasma frequencies missed the measured ones by 13% in the median and were mostly too high, most of all in the magnets Fe and FeSn, at 1.7 and 2.6 times the measured."}, "notes": ["BoltzTraP2 interpolated the bands from 972 irreducible k-points. The sums over the Fermi surface are at 300 K, without spin–orbit coupling. The plasma frequency is Drude's, unscreened. All electrons are taken to have one mean free path λ, which isn't calculated. Correlations that make electrons heavier are left out.", "The remaining notes are on the crystal's structure and ground state.", "Er is calculated as trivalent, with its 4f electrons held in the core, so their moment and levels are left out. Its PAW file is pslibrary's, regenerated with an added f projector that was set by agreement with VASP."], "caution": "The crystal's structure or ground state is in some doubt; see the notes after the results.", "values": {"plasma_frequency_eV": 2.82, "rms_fermi_velocity_1e5_m_per_s": 6.68, "resistivity_times_mean_free_path_1e-16_ohm_m2": 44.1, "lowest_plasma_frequency_eV": 1.06, "highest_plasma_frequency_eV": 3.96, "resistivity_times_mean_free_path_along_best_axis_1e-16_ohm_m2": 24.6, "resistivity_times_mean_free_path_along_worst_axis_1e-16_ohm_m2": 286}, "structure": {"cell": {"a": 19.309, "b": 3.689, "c": 3.72}, "sites": [["Er", "4c", 0.1171, 0.25, 0.2187], ["Cu", "4c", 0.2501, 0.25, 0.7187], ["P", "4c", 0.0017, 0.25, 0.693], ["P", "4c", 0.3282, 0.25, 0.219]], "relaxed_in": "r²SCAN", "starting_structure": "a calculated one from the Materials Project"}, "ground_state": {"method": "r²SCAN", "program": "our DFT code", "energy_above_hull_meV_per_atom": 12, "magnetic_order_without_4f_moments": "none"}, "notes_on_the_results": {"notes": ["The plasma frequency is 3.96 eV along b, 2.66 along c and 1.06 along a, with a root mean square of 2.82. On their own k-mesh, these sums have 0.11 states per eV and atom at the Fermi level.", "The resistivity times λ is 24.6 × 10⁻¹⁶ Ω m² along b, 41.9 along c and 286 along a, with a harmonic mean of 44.1.", "The remaining notes are on the crystal's structure and ground state.", "Only estimates put some other structures of this formula higher, so one may still be lower. They rest partly on a stored DFT result in VASP's r²SCAN, shifted by a fit to the scale of our DFT code's r²SCAN, and partly on a structure that a learned potential relaxed, and DFT didn't."]}, "run_times": {"this_property": ["Our DFT code, r²SCAN single point with band energies, 7 runs (16 atoms, 162 k-points): from 18 s (bands at 68 k-points) to 61 s (bands at 972 k-points) on 16 vCPUs (AMD EPYC), summing to 3.5 min.", "BoltzTraP2, band interpolation and Boltzmann transport, 4 runs (16 atoms, 8 bands): from 4 s (68 irreducible k-points) to 9 s (385 irreducible k-points) on 4 vCPUs (Intel Xeon), summing to 29 s.", "Together these used 58 vCPU-minutes."]}}